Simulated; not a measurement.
{"formula": "CaAg2ZrF8", "space_group": "I-4", "property": "large polarons", "method": {"name": "r²SCAN, by Fröhlich's model and Feynman's solution of it, from the band masses, the Born charges and the vibrations at Γ", "program": "dft", "known_error": "In our tests on six simple semiconductors and halides, the electrons' coupling lay within 20% of the value that follows from measurements in five (listed by Devreese, arXiv:cond-mat/0004497) and was half of it in CuCl (whose measured phonon we took from memory), and holes, edges of d or f bands and compounds of Pb, Bi or Po weren't tested."}, "notes": ["Masses are in electron masses, at the polar phonons' energy from each band edge, and α is the Fröhlich coupling. The model leaves out short-range forces, which can trap a carrier whatever its α.", "Here k is in the reciprocal vectors of the cell that is given.", "The remaining notes are on the crystal's structure and ground state.", "r²SCAN puts Cu's and Ag's filled d levels too high, so such a compound's gap is typically 1 to 2 eV too narrow, and can close."], "caution": "Some of these results are doubtful; see the notes after them.", "structure": {"cell": {"a": 5.786, "c": 10.051}, "sites": [["Ag", "2a", 0, 0, 0], ["Ag", "2c", 0, 0.5, 0.25], ["Ca", "2b", 0, 0, 0.5], ["Zr", "2d", 0, 0.5, 0.75], ["F", "8g", 0.1566, 0.3341, 0.9172], ["F", "8g", 0.1869, 0.2121, 0.679]], "relaxed_in": "r²SCAN", "starting_structure": "a calculated one, made by putting other elements into a structure from the Materials Project or the Crystallography Open Database and relaxing it with the learned potential PET-OMat"}, "values": {"electron_frohlich_coupling": 5.56, "electron_polaron_binding_meV": null, "electron_polaron_mass_m_e": null, "hole_frohlich_coupling": null, "hole_polaron_binding_meV": null, "hole_polaron_mass_m_e": null, "mean_longitudinal_polar_phonon_meV": 32}, "ground_state": {"method": "r²SCAN", "program": "dft", "energy_above_hull_meV_per_atom": 36, "magnetic_order": "none"}, "notes_on_the_results": {"notes": ["ε∞ is 2.65 and ε₀ is 14.2, and 1/ε∞ − 1/ε₀, as a mean over directions, is 0.305. The longitudinal polar modes that screen most lie between 8 and 63 meV. One mean stands for them only roughly.", "Electrons, at Γ: the conductivity mass is 0.65, and α uses ⟨√m⟩² = 0.65. Summed over the polar modes, α is 5.56, and with a mean phonon of 32 meV the length √(ħ/2mω) is 13.5 Å. The polaron is bound by 199 meV, and its mass is 3.4. The polaron's binding and mass count as no value, since so strongly coupled a carrier may well trap itself and hop, which a large polaron's model doesn't describe.", "Holes, at Γ: the conductivity mass is 4.3, and α uses ⟨√m⟩² = 4.5. Summed over the polar modes, α is 14.74, and with a mean phonon of 32 meV the length √(ħ/2mω) is 5.1 Å. The polaron is bound by 834 meV, and its mass is 3700. The polaron's binding and mass are unsure, since so strongly coupled a carrier may well trap itself and hop, which a large polaron's model doesn't describe. None of these numbers for the holes counts as a value, since in r²SCAN another valley at a point near k = (0.65, 0.22, 0), or a flat stretch of the band, lies within 0.05 eV of their edge, and the model leaves that out.", "In this method a strain lowers the structure's energy, so it is mechanically unstable, and these values are for it undistorted."]}, "run_times": {"this_property": ["r²SCAN DFPT Γ-point phonons, permittivity and Born charges with their ground state (12 atoms, 5×5×5 k-mesh, further k-points of its own for the field's response): 41 s on 16 vCPUs (Intel Xeon).", "r²SCAN single point with band energies, 4 runs (12 atoms, 4×4×4 k-mesh): from 8 s (bands at 15 k-points) to 34 s (bands at 49 k-points) on 4 vCPUs (Intel Xeon), summing to 71 s.", "Together these used 16 vCPU-minutes."]}}